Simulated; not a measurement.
{"conductor": "Rh (fcc)", "grain_boundary": "asymmetric 27.8° boundary (2 -8 7)/(-10 4 1) (Σ13)", "series": ["Asymmetric high-angle grain boundaries in Rh (fcc)", "The asymmetric 27.8° boundary (2 -8 7)/(-10 4 1) (Σ13) in cubic conductors"], "method_of_the_energies": "Plane-wave PAW DFT in our DFT code, at 0 K, without vibrations or spin–orbit coupling. The periodic cell has 171 atoms, and two boundaries about 15 Å apart, which an inversion makes alike. r²SCAN relaxed its atoms (to 0.015 eV/Å, on a coarser mesh, and without the program's test for saddles) and its third vector. The energies are single points on a mesh of 28 k-points in the whole zone, in a single layer along the normal, with a Gaussian smearing of 0.15 eV extrapolated to none, and with the search for lower electronic states on. Those in PBEsol and RPBE are on r²SCAN's structures, scaled evenly to each method's own bulk volume. The plane waves fade out smoothly around 450 eV in r²SCAN, 450 eV in PBEsol and 450 eV in RPBE. The boundary's energy is the excess over the perfect crystal, on the same k-points in the plane, so that much of their error cancels.", "method_of_the_resistance": "Landauer transmission at zero bias between two semi-infinite perfect crystals, from plane-wave PAW DFT in our DFT code, in r²SCAN, PBEsol and LAK (the meta-GGA of Lebeda, Aschebrock and Kümmel), all on one structure. The junction's potential comes from a slab of 256 atoms, with about 15 Å or more of each crystal, k-points that span 38 Å or more, a Gaussian smearing of 0.1 eV and no search for lower electronic states. Each crystal's potential comes from a bulk run of its own. The plane waves fade out smoothly around 450 eV in r²SCAN, 360 eV in PBEsol and 570 eV in LAK. The conductance per area, G, is averaged over the electrons' energies at 300 K, with the atoms at rest, and is summed over 72 inequivalent k-points in r²SCAN, on a fixed mesh of 14×10. With G₁ and G₂ the perfect crystals' ballistic conductances, the specific resistance is 1/G − (1/G₁ + 1/G₂)/2, a formula that takes the arriving electrons' directions to be randomised. 1 fΩ m² is 10⁻¹⁵ Ω m². The junction is one boundary of the periodic cell, cut midway to the next on each side, and not relaxed again. The program's second, refined self-consistent run was left out.", "structure_found_by": "Learned potentials only proposed the structures. 2 independent searches, and one more from their best, made 1,441 trials on the learned NEP89 and PET-MAD-XS, many with annealing, that varied the grains' slide and the boundary's number of atoms. The learned PET-MAD ranked the best. r²SCAN relaxed 5 candidates, and this is the lowest that ended soundly, as the relaxation's mesh ranked them. No larger repeat was tried, and the search kept the boundary to a layer about 10 Å thick.", "tests": "These tests began from our usual meshes, which have a single layer of k-points along the normal. We tested one randomly drawn high-angle boundary in each of nine conductors, in r²SCAN. Grains about 1.7 times as thick changed the energy by at most 3%. Outside MoSi2, they changed the resistance by 4% in Cu and by under 2% in the rest. In six, 18 Å of each crystal in place of 11, and a finer sum over k-points, each changed the resistance by under 1%. MoSi2's changed by 7% with a longer slab and by 2% with a finer sum. Searches twice as long, from other seeds, changed the energy by at most 1.9% for eight boundaries in elemental metals and eight in compounds, but two of their resistances by 5 and 9%. For one boundary each in CoAl, RhAl, IrAl, NiSi and NiSi2, 22 Å of each crystal in place of 15 changed the resistance by at most 0.4%, though a crystal's potential had strayed by up to 0.5 eV. On 15 ordered grain boundaries in 11 conductors, 25 Å of each crystal in the slab changed the resistance by at most 0.5%. As a second code, SIESTA with TBtrans repeated 21 of our smaller general boundaries and faults in PBEsol, on the same structures and by the same formula. Of those, 9 had guests, and all were drawn at random. Our DFT code's whole resistance differed from SIESTA's by a median 0.9%, and by at most 19%.", "lab_check": "This method missed its lab check. As a share of what measured polycrystals show for each boundary crossed, which is itself uncertain by up to twofold, the median resistance of three to five clean general boundaries was about 110% in Al, 30% in Cu and 30% in Ni. Against less certain measurements it was about 110% in Ag, 50% in Au and 90% in Mo. In Zn the search gave too few boundaries to compare. Earlier studies by this method missed too, as real boundaries in bulk metals resisted more than the calculated ones. These energies haven't been compared with measurements.", "geometry": {"chosen": "At random, from the boundaries with unlike planes on the two sides that fit a small periodic cell, are turned by over 15° and lie over 10° from a symmetric one, leaving out those near Σ3 to Σ11. It stands for a general boundary, but isn't a draw from a real film's.", "lower grain": {"plane": "(2 -8 7)", "along_x": "[3 -1 -2]"}, "upper grain": {"plane": "(-10 4 1)", "along_x": "[-1 -3 2]"}, "disorientation_deg": 27.8, "that_smallest_equivalent_rotation's_axis_from_the_boundary's_normal_deg": 46, "sigma": 13, "largest_strain_of_either_grain_in_the_plane_percent": 0.0, "r²SCAN_lattice_constants_A": [3.801, 3.801, 3.801]}, "energy_J_m2": {"r²SCAN": 1.39, "PBEsol": 1.54, "RPBE": 1.25}, "resistance": {"r²SCAN": {"specific_resistance_fOhm_m2": 0.373, "conductance_per_fOhm_m2": 1.246, "perfect_crystal's_ballistic_conductance_per_fOhm_m2": {"lower grain": 2.3, "upper grain": 2.36}, "percent_of_channels_reflected": {"lower grain": 45.8, "upper grain": 47.1}, "percent_that_must_reflect_for_want_of_a_channel_at_the_same_wavevector_of_this_cell": {"lower grain": 2.0, "upper grain": 4.0}, "change_in_the_resistance_on_every_other_k_point_percent": 0.6}, "PBEsol": {"specific_resistance_fOhm_m2": 0.382, "conductance_per_fOhm_m2": 1.23, "perfect_crystal's_ballistic_conductance_per_fOhm_m2": {"lower grain": 2.29, "upper grain": 2.35}, "percent_of_channels_reflected": {"lower grain": 46.2, "upper grain": 47.6}, "percent_that_must_reflect_for_want_of_a_channel_at_the_same_wavevector_of_this_cell": {"lower grain": 2.0, "upper grain": 4.0}, "change_in_the_resistance_on_every_other_k_point_percent": 0.3}, "LAK": {"specific_resistance_fOhm_m2": 0.361, "conductance_per_fOhm_m2": 1.269, "perfect_crystal's_ballistic_conductance_per_fOhm_m2": {"lower grain": 2.32, "upper grain": 2.37}, "percent_of_channels_reflected": {"lower grain": 45.2, "upper grain": 46.5}, "percent_that_must_reflect_for_want_of_a_channel_at_the_same_wavevector_of_this_cell": {"lower grain": 2.0, "upper grain": 4.0}, "change_in_the_resistance_on_every_other_k_point_percent": 0.1}}, "its_range_across_methods_as_percent_of_their_mean": 5.5, "resistivity_that_one_such_boundary_across_a_line_every_10_nm_would_add_uOhm_cm": {"r²SCAN": 3.73, "PBEsol": 3.82, "LAK": 3.61}, "resistance_over_that_of_a_wall_that_scatters_every_electron_at_random": {"r²SCAN": 0.87, "PBEsol": 0.88, "LAK": 0.85}, "copper_by_the_same_methods": {"of": "the same boundary", "specific_resistance_fOhm_m2": {"r²SCAN": 0.178, "PBEsol": 0.178, "LAK": 0.182}, "this_one's_over_that": {"r²SCAN": 2.1, "PBEsol": 2.1, "LAK": 2.0}}, "another_form_of_this_boundary": {"about": "In r²SCAN, the next form, as the relaxation's mesh ranked them.", "energy_J_m2": 1.43, "specific_resistance_fOhm_m2": 0.387}, "the_boundary": {"about": "In r²SCAN, against the perfect crystal with as many atoms. An atom is disturbed if its dozen or so nearest neighbours lie, as a root mean square, over 0.27 Å from their places on either side.", "repeat's_area_A2": 78.1, "excess_volume_A3_per_A2": 0.25, "disturbed_atoms_per_nm2": 33.3, "thickness_of_their_layer_A": 5.1, "change_in_pairs_within_3.24_A_per_nm2": {"Rh–Rh": -19.2}, "shortest_distances_A": {"Rh–Rh": {"here": 2.42, "in_the_bulk": 2.69}}, "roomiest_hole's_distance_to_its_atoms_A": {"here": 2.17, "in_the_bulk": 1.9}}, "structure": {"repeat_in_the_plane_A": [[7.1103, 0.0, 0.0], [-3.0473, 10.9871, 0.0]], "lower_crystal": {"fills_the_heights_below_A": 0.0, "vectors_A": [[7.1103, 0.0, 0.0], [-3.0473, 10.9871, 0.0], [1.5236, -2.2068, 0.1757]], "atoms_A": [["Rh", 1.27, 6.597, -0.088]]}, "atoms_between_A": [["Rh", 2.794, 4.395, 0.099], ["Rh", 4.318, 2.187, 0.233], ["Rh", 2.8, 10.969, 0.455], ["Rh", 4.315, 8.755, 0.602], ["Rh", -1.268, 6.55, 0.792], ["Rh", 0.256, 4.354, 0.964], ["Rh", 1.781, 2.138, 1.102], ["Rh", 0.274, 10.915, 1.324], ["Rh", 1.78, 8.71, 1.514], ["Rh", 3.307, 6.502, 1.67], ["Rh", 4.832, 4.302, 1.847], ["Rh", 6.335, 2.101, 2.018], ["Rh", -2.267, 10.865, 2.182], ["Rh", -0.762, 8.664, 2.387], ["Rh", 0.766, 6.463, 2.541], ["Rh", 2.289, 4.244, 2.729], ["Rh", 3.79, 2.041, 2.856], ["Rh", 2.305, 10.821, 3.114], ["Rh", 3.812, 8.619, 3.215], ["Rh", -1.765, 6.416, 3.454], ["Rh", -0.242, 4.211, 3.579], ["Rh", 1.266, 1.989, 3.699], ["Rh", -0.219, 10.753, 3.977], ["Rh", 1.248, 8.596, 4.138], ["Rh", 2.801, 6.328, 4.3], ["Rh", 4.293, 4.152, 4.484], ["Rh", 5.767, 1.941, 4.623], ["Rh", -2.718, 10.735, 4.848], ["Rh", -1.227, 8.55, 5.058], ["Rh", 0.288, 6.349, 5.169], ["Rh", 1.828, 4.131, 5.449], ["Rh", 3.238, 1.846, 5.458], ["Rh", 3.217, 8.422, 5.707], ["Rh", 4.875, 6.383, 6.081], ["Rh", -0.772, 4.072, 6.109], ["Rh", 0.697, 1.952, 6.198], ["Rh", 2.208, 10.899, 6.227], ["Rh", -0.218, 10.28, 6.765], ["Rh", 2.339, 6.31, 6.957], ["Rh", 4.926, 2.349, 7.277], ["Rh", -2.673, 9.666, 7.41], ["Rh", -0.122, 5.798, 7.683], ["Rh", 1.827, 8.828, 7.871], ["Rh", 2.452, 1.708, 7.907], ["Rh", 4.424, 4.865, 8.068], ["Rh", -0.711, 8.183, 8.345], ["Rh", -0.159, 1.03, 8.347], ["Rh", 1.872, 4.2, 8.498], ["Rh", 4.431, 0.264, 8.78], ["Rh", 3.901, 7.413, 8.842], ["Rh", -0.655, 3.547, 9.091], ["Rh", -1.165, 10.615, 9.336], ["Rh", 1.392, 6.733, 9.481], ["Rh", 3.911, 2.834, 9.684], ["Rh", 3.398, 9.893, 9.837], ["Rh", -1.182, 6.068, 10.012], ["Rh", 1.35, 2.152, 10.226], ["Rh", 0.855, 9.194, 10.363], ["Rh", 3.408, 5.323, 10.49], ["Rh", 5.935, 1.434, 10.73], ["Rh", -1.681, 8.512, 10.868], ["Rh", 0.865, 4.618, 11.038], ["Rh", 3.411, 0.709, 11.252], ["Rh", 2.906, 7.796, 11.39], ["Rh", 5.434, 3.919, 11.575], ["Rh", 0.855, 0.004, 11.758], ["Rh", 0.348, 7.091, 11.924], ["Rh", 2.886, 3.208, 12.117], ["Rh", 2.378, 10.286, 12.283], ["Rh", 4.916, 6.388, 12.459], ["Rh", 0.348, 2.505, 12.658], ["Rh", -0.156, 9.587, 12.821], ["Rh", 2.391, 5.69, 12.977], ["Rh", 4.921, 1.797, 13.176], ["Rh", 4.425, 8.885, 13.334], ["Rh", -0.146, 4.989, 13.511], ["Rh", 2.381, 1.092, 13.701], ["Rh", 1.886, 8.174, 13.85], ["Rh", 4.421, 4.28, 14.037], ["Rh", 6.949, 0.384, 14.226], ["Rh", -0.66, 7.471, 14.382], ["Rh", 1.873, 3.577, 14.578], ["Rh", 1.364, 10.666, 14.749], ["Rh", 3.908, 6.766, 14.915], ["Rh", -0.665, 2.873, 15.107], ["Rh", -1.17, 9.964, 15.273]], "upper_crystal": {"fills_the_heights_above_A": 15.361, "vectors_A": [[-7.1103, 0.0, 0.0], [3.0473, -10.9871, 0.0], [2.5394, -3.8971, 0.1757]], "atoms_A": [["Rh", 1.877, -1.023, 15.273]]}}, "run_times": ["r²SCAN relaxation of the bulk, in our DFT code (1 atoms): 8 s on 16 vCPUs (AMD EPYC).", "search for the boundary's low forms, on the learned potentials NEP89, PET-MAD-XS and PET-MAD, 3 runs: 1,907 to 2,033 s each on 32 vCPUs (AMD EPYC).", "r²SCAN relaxation of a form of the boundary, in our DFT code, 5 runs (171 to 180 atoms): 13 to 20 s each on one H100.", "r²SCAN single points of the grains' perfect crystals, in our DFT code, 2 runs (1 atoms): 8 to 15 s each on one H100.", "r²SCAN single point of the bicrystal, in our DFT code, 2 runs (171 to 180 atoms): 63 to 87 s each on one H100.", "PBEsol relaxation of the bulk, in our DFT code (1 atoms): 6 s on 16 vCPUs (AMD EPYC).", "PBEsol single point of the bicrystal, in our DFT code (171 atoms): 52 s on one H100.", "PBEsol single points of the grains' perfect crystals, in our DFT code (1 atoms): 18 s on one H100.", "RPBE relaxation of the bulk, in our DFT code (1 atoms): 6 s on 16 vCPUs (AMD EPYC).", "RPBE single point of the bicrystal, in our DFT code (171 atoms): 36 s on one H100.", "RPBE single points of the grains' perfect crystals, in our DFT code (1 atoms): 13 s on one H100.", "r²SCAN transmission in our DFT code, 2 runs (256 to 261 atoms): 200 to 215 s each on one H100.", "PBEsol transmission in our DFT code (256 atoms): 162 s on one H100.", "LAK transmission in our DFT code (256 atoms): 259 s on one H100."]}